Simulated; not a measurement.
{"formula": "ScMgNiRh", "space_group": "F-43m", "property": "plasma frequency and Fermi velocity", "method": {"name": "r²SCAN", "program": "The DFT code and BoltzTraP2 26.3.1", "known_error": "In our tests on 28 metals, its plasma frequencies missed the measured ones by 13% in the median and were mostly too high, most of all in the magnets Fe and FeSn, at 1.7 and 2.6 times the measured."}, "notes": ["BoltzTraP2 interpolated the bands from 1056 irreducible k-points. The sums over the Fermi surface are at 300 K, without spin–orbit coupling, averaged over magnetic domains. The plasma frequency is Drude's, unscreened. All electrons are taken to have one mean free path λ, which isn't calculated. Correlations that make electrons heavier are left out.", "These are the figures of the magnetic order that is given, and can change much with that order."], "caution": "The crystal's structure or ground state is in some doubt; see the notes after the results.", "structure": {"cell": {"a": 6.237}, "sites": [["Sc", "4a", 0, 0, 0], ["Mg", "4b", 0.5, 0.5, 0.5], ["Ni", "4c", 0.25, 0.25, 0.25], ["Rh", "4d", 0.75, 0.75, 0.75]], "relaxed_in": "r²SCAN", "starting_structure": "a calculated one from the Alexandria database"}, "values": {"plasma_frequency_eV": 3.79, "rms_fermi_velocity_1e5_m_per_s": 4.75, "resistivity_times_mean_free_path_1e-16_ohm_m2": 18.1}, "ground_state": {"method": "r²SCAN", "program": "dft", "energy_above_hull_meV_per_atom": 62, "magnetic_order": "antiferromagnetic", "kind_of_order_is_decided_in_this_method": false}, "notes_on_the_results": {"notes": ["On their own k-mesh, these sums have 0.37 states per eV and atom at the Fermi level.", "The remaining notes are on the crystal's structure and ground state.", "The magnetic order is undecided, since the lowest states are too close to rank with confidence. DFT often gives a metal weak moments that the real one lacks, so this one's may not be real."]}, "run_times": {"this_property": ["r²SCAN single point with band energies, 8 runs (8 atoms, 1,728 k-points, spin-polarised): from 24 s (bands at 75 k-points) to 51 s (bands at 320 k-points) on 16 vCPUs (AMD EPYC), summing to 5.9 min.", "BoltzTraP2, band interpolation and Boltzmann transport, 4 runs (8 atoms, 14 bands): from 10 s (75 irreducible k-points) to 24 s (1,056 irreducible k-points) on 4 vCPUs (AMD EPYC), summing to 58 s.", "Together these used 98 vCPU-minutes."]}}